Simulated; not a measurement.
{"formula": "NiCO3", "space_group": "Pna2_1", "property": "band gap", "method": {"name": "HSE06, without phonons or spin–orbit coupling", "program": "dft", "known_error": "In our tests on 44 magnetic insulators of 3d metals, HSE06 missed the measured gap, mostly an edge of absorption, by 0.7 eV on average, and was usually too wide."}, "notes": ["Whether the gap is direct is judged in the zone of the magnetic cell, which is twice as large as the crystal's primitive cell and folds its bands.", "Excitations within a partly filled d shell can absorb light far below this gap.", "The remaining notes are on the crystal's structure and ground state.", "r²SCAN+U can choose the wrong magnetic order, or give one to a crystal that really has none."], "structure": {"cell": {"a": 6.095, "b": 4.194, "c": 7.822}, "sites": [["Ni", "4a", 0.0494, 0.1728, 0], ["C", "4a", 0.1916, 0.5959, 0.1892], ["O", "4a", 0.0758, 0.6943, 0.0627], ["O", "4a", 0.2047, 0.7458, 0.3312], ["O", "4a", 0.2105, 0.8237, 0.6718]], "relaxed_in": "r²SCAN+U (U = 2.4 eV on Ni)", "starting_structure": "a calculated one from the Alexandria database"}, "values": {"band_gap_eV": 4.97, "gap_type": "direct", "least_direct_gap_eV": 4.97, "sizes_of_the_largest_moments_within_atomic_spheres_μB": {"Ni": 1.72}}, "measured": ["Measured on NiCO3 (R-3c): ordered moment 1.9 μB (for Ni, at 4.5 K, by neutron diffraction, on a powder)."], "ground_state": {"method": "r²SCAN+U", "program": "dft", "energy_above_hull_meV_per_atom": 125, "band_gap_eV": 3.7, "magnetic_order": "antiferromagnetic"}, "notes_on_the_results": {"notes": ["The remaining notes are on the crystal's structure and ground state.", "The crystal lies 125 meV per atom above another structure of this formula, a measured one (COD 9007712) in space group R-3c."]}, "run_times": {"this_property": ["HSE06 single point with band energies (40 atoms, 3×3×3 k-mesh, bands at 8 k-points, spin-polarised): 2.1 min on 32 vCPUs (Intel Xeon)."]}}